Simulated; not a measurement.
{"formula": "MoS2", "space_group": "P6_3/mmc", "property": "point defect", "of": {"defect": "Nb on Mo's site"}, "method": {"name": "r²SCAN+rVV10 supercell at one k-point, searched from several starting structures in PBEsol, corrected for its size, and set against HSE06's band edges, with the energies of the states that are stable or nearly so from a larger supercell of 114 atoms", "program": "VASP 6.6.1, with our DFT code for the band edges and the permittivity, and pydefect 0.10.1 for the correction", "known_error": "Twenty-four acceptors' levels were 0.26 eV from measured ones on average, and mostly too deep; formation energies were 0.5 eV off for Schottky and Frenkel pairs, nearly all in halides, and a like calculation of neutral oxygen vacancies was 0.8 eV off; those tests had no larger supercell, with which 21 acceptors' error fell from 0.22 to 0.16 eV."}, "notes": ["Charges from +1 to −1 were calculated, in a supercell of 54 atoms whose images lie 9.5 Å apart. There, at one mean-value k-point, away from Γ, VASP relaxed nine defect structures with PBEsol, and then, with r²SCAN+rVV10, the best at each charge that the defect held. A relaxation stops, often at its first step in the second functional, once it is predicted to gain under 4 meV more in the first or 8 meV in the second, and that gain is counted. One that runs out of steps may have up to 50 meV left. The size correction (after Kumagai and Oba) uses a static permittivity of 5.6 to 14.8 by axis.", "Where Nb has a partly filled d or f shell, its levels are less sure, since r²SCAN misplaces such a shell.", "Only the nearest neighbours are listed, so longer bonds may be left out."], "caution": "Some of these results are doubtful; see the notes after them.", "values": {"host_band_gap_eV": 1.44, "stable_charges": [0, -1], "transition_levels": [{"charges": "0/-1", "above_valence_band_eV": 0.09, "below_conduction_band_eV": 1.35, "kind": "shallow acceptor"}], "formation_energy_with_fermi_level_at_valence_band_top_eV": {"0": 0.31, "-1": 0.4}, "formation_energy_with_fermi_level_in_mid_gap_eV": -0.32, "growth_for_these_energies": {"favours_the_defect": "most", "chemical_potentials_from_elements_at_0_K_eV": {"Nb": -2.98, "Mo": -2.26}, "in_equilibrium_with": ["solid NbS₂ from the Materials Project"]}}, "structure": {"cell": {"a": 3.176, "c": 12.514}, "sites": [["Mo", "2b", 0, 0, 0.25], ["S", "4f", "1/3", "2/3", 0.1258]], "relaxed_in": "r²SCAN+rVV10", "starting_structure": "a calculated one from the Materials Project"}, "ground_state": {"method": "r²SCAN+rVV10", "program": "our DFT code", "energy_above_hull_meV_per_atom": 5, "magnetic_order": "none"}, "notes_on_the_results": {"notes": ["The perfect crystal gains by a distortion that a defect or a carrier set off in another calculation, so it is probably unstable at 0 K, and these numbers are for the undistorted form.", "Aligned by the mean electrostatic potential, HSE06's valence-band top lies 0.28 eV below r²SCAN+rVV10's, and its conduction-band bottom 0.11 eV above r²SCAN+rVV10's, whose gap is 1.05 eV with the supercell's settings. Unless it is said below, a deep level stays put while those edges move, so its depth changes by that edge's shift.", "With r²SCAN+rVV10, VASP also relaxed the states that are stable or nearly so in a larger supercell, of 114 atoms whose images lie 13.8 Å apart, and corrected them likewise. That changed their energies by −0.04 eV at +1, −0.05 eV at 0 and −0.07 eV at −1. The results include those changes, while the structures and any other state's energy are the first cell's. Counting from the valence-band top, the first cell alone gave (0/−1) shallow, about 0.091 eV from the valence-band top by a hydrogen-like model.", "The level (0/−1) is shallow: no deeper state of its hole was found by a search that began in PBEsol, and a hydrogen-like model with a calculated band mass of 0.77 free-electron masses binds it by roughly 0.091 eV.", "At a charge of −1, it has 6 S at 2.45 Å, where Mo had 6 S at 2.40 Å.", "With the Fermi level at the valence-band top, the formation energy is 0.62 eV at a charge of +1. By these runs that charge is never stable, and in a larger cell the defect may not keep it.", "With the Fermi level less than 1.04 eV below the conduction-band bottom its energy is below zero, so it would form until it had pushed the Fermi level back.", "The remaining notes are on the crystal's structure and ground state.", "The crystal lies 5 meV per atom above another structure of this formula, a measured one (COD 1531960) in space group P6_3/mmc too but with its atoms arranged differently.", "At its size, the gap in r²SCAN+rVV10 is typically 20 to 40% too narrow, by our tests, and can be under half the real one."]}, "run_times": {"this_property": ["Our DFT code, r²SCAN single point, 2 runs (6 atoms): 3 s (98 k-points) and 3 s (432 k-points) on 4 vCPUs.", "Our DFT code, r²SCAN single point with band energies, 4 runs (6 atoms): from 3 s (98 k-points, bands at 6 k-points) to 6 s (243 k-points, bands at 4 k-points) on 4 vCPUs, summing to 18 s.", "Our DFT code, HSE06 single point with band energies (6 atoms, 243 k-points, bands at 3 k-points): 27 s on 16 vCPUs (AMD EPYC).", "Our DFT code, r²SCAN DFPT Γ-point phonons, permittivity and Born charges with their ground state (6 atoms, 243 k-points, 243-point k-mesh for the density and further k-points of its own for the field's response): 13 s on 16 vCPUs (AMD EPYC).", "pydefect, finite-size charge corrections, 11 runs: 2 s each on 4 vCPUs (Intel Xeon), summing to 22 s.", "Its runs, timed or not, include those on the perfect crystal, and any on an element, but not those behind its hull of competing phases."]}}